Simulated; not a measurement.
{"formula": "Zr2N2S", "space_group": "P6_3/mmc", "property": "lattice thermal conductivity", "of": {"temperature_K": 300}, "method": {"name": "the phonons' Boltzmann equation with three-phonon, four-phonon and isotope scattering, and wave-like tunnelling between branches, on forces from r²SCAN", "program": "The DFT code, phono3py 4.13 and FourPhonon 1.3, with our own scripts for the force constants", "known_error": "In our test of r²SCAN near 300 K on 44 crystals that are bonded in three dimensions, it lay typically 13% above single crystals' measured values and 50% above polycrystals', and one in ten was off by a factor of 2."}, "notes": ["The crystal is taken as perfectly ordered, and any mixing of its elements on one kind of site, as in a solid solution, would usually lower the conductivity, and greatly if their masses differ widely.", "The conductivity is a mean over directions, for the perfect lattice as it is at 0 K, whether or not that survives to this temperature.", "The force constants were fitted to the forces in 68 randomly displaced supercells, with Born charges found by perturbation theory with r²SCAN.", "The strongest bonds set the cubic forces' share, which says little of a loosely held atom.", "The carriers' medians are weighted by the heat that each mode carries, and that of the free path needn't be the product of the other two. These medians follow whichever modes still carry the heat, so more scattering can raise them.", "Branches are counted from the lowest at each wavevector.", "The phonons' mesh has 1,125 wavevectors, and a listed mode's share of the heat is that of all its equivalent wavevectors together. The modes nearest Γ also stand for the longer waves that the mesh misses, so their shares, and those of the lowest frequencies, depend on the mesh.", "Tunnelling between branches is in the conductivity, and is left out of the shares of the heat and of the medians.", "The grains' walls are taken to scatter every phonon. The values by axis within one grain have the bulk crystal's tunnelling.", "Wavevectors q are in the reciprocal axes of the conventional cell."], "structure": {"cell": {"a": 3.617, "c": 12.87}, "sites": [["Zr", "4f", "1/3", "2/3", 0.1021], ["N", "4f", "1/3", "2/3", 0.5677], ["S", "2b", 0, 0, 0.25]], "relaxed_in": "r²SCAN", "starting_structure": "a measured one from the Crystallography Open Database"}, "values": {"conductivity_W_per_m_K": 19, "conductivity_by_axis_W_per_m_K": {"a": 22, "b": 22, "c": 12}, "isotopically_pure_conductivity_W_per_m_K": 20, "conductivity_in_100_nm_grains_W_per_m_K": 12, "conductivity_by_axis_within_one_100_nm_grain_W_per_m_K": {"a": 14, "b": 14, "c": 6.0}, "frequency_below_which_heat_is_carried_in_100_nm_grains_cm-1": {"50%": 135, "90%": 263}, "percent_of_heat_by_the_lowest_three_branches_in_100_nm_grains": 42, "lattice_thermal_diffusivity_mm2_per_s": 8.5, "isochoric_heat_capacity_MJ_per_m3_K": 2.21, "heat_carriers": {"median_free_path_nm": 37, "median_speed_km_per_s": 3.5, "median_lifetime_ps": 9.5, "percent_of_heat_capacity_that_carries_half_the_heat": 2.7}, "frequency_below_which_heat_is_carried_cm-1": {"50%": 104, "90%": 228}, "percent_of_heat_by_frequency_cm-1": {"0 to 50": 15, "50 to 100": 33, "100 to 150": 23, "150 to 200": 13, "200 to 250": 8, "250 to 300": 3, "over 300": 4}, "percent_of_heat_by_branch": {"1": 19, "2": 16, "3": 21, "4": 11, "5": 7, "6": 5, "7 to 30": 21}, "modes_that_carry_the_most_heat": [{"branch": 3, "at": "q = (1/15, 0, 0)", "equivalent_wavevectors": 6, "frequency_cm-1": 50, "speed_km_per_s": 7.0, "lifetime_ps": 84, "percent_of_heat": 6.7}, {"branch": 2, "at": "q = (1/15, 0, 1/5)", "equivalent_wavevectors": 12, "frequency_cm-1": 35, "speed_km_per_s": 4.0, "lifetime_ps": 92, "percent_of_heat": 3.8}, {"branch": 3, "at": "q = (1/15, 0, 1/5)", "equivalent_wavevectors": 12, "frequency_cm-1": 61, "speed_km_per_s": 6.7, "lifetime_ps": 32, "percent_of_heat": 3.6}, {"branch": 3, "at": "q = (0, 0, 1/5)", "equivalent_wavevectors": 2, "frequency_cm-1": 36, "speed_km_per_s": 7.0, "lifetime_ps": 160, "percent_of_heat": 3.0}, {"branch": 2, "at": "q = (1/15, 0, 2/5)", "equivalent_wavevectors": 12, "frequency_cm-1": 50, "speed_km_per_s": 4.0, "lifetime_ps": 59, "percent_of_heat": 1.9}, {"branch": 1, "at": "q = (1/15, 0, 0)", "equivalent_wavevectors": 6, "frequency_cm-1": 23, "speed_km_per_s": 3.3, "lifetime_ps": 100, "percent_of_heat": 1.8}, {"branch": 1, "at": "q = (1/15, 0, 1/5)", "equivalent_wavevectors": 12, "frequency_cm-1": 31, "speed_km_per_s": 3.5, "lifetime_ps": 50, "percent_of_heat": 1.6}, {"branch": 1, "at": "q = (2/15, 1/15, 1/5)", "equivalent_wavevectors": 24, "frequency_cm-1": 66, "speed_km_per_s": 3.5, "lifetime_ps": 23, "percent_of_heat": 1.1}], "heat_capacity_weighted_anharmonic_linewidth_percent_of_frequency": 0.81, "cubic_forces_at_classical_thermal_displacements_percent_of_harmonic": 13, "four_phonon_percent_of_heat_carrying_phonons_scattering": 3, "tunnelling_percent_of_conductivity": 1}, "ground_state": {"method": "r²SCAN", "program": "dft", "energy_above_hull_meV_per_atom": 0, "magnetic_order": "none"}, "notes_on_the_results": {"notes": ["The conductivity would be 3% higher without four-phonon scattering, and 3% lower in the relaxation-time approximation.", "Our own correction for the longest sound waves, which phono3py's mesh samples poorly, gives 9% of the conductivity.", "By the fitted force constants, the lowest optical mode at Γ is 72 cm⁻¹, moving the atoms mostly perpendicular to c, with 89% of its kinetic energy on Zr and 11% on N; and the lowest mode of the waves that double the cell, at A, is 47 cm⁻¹, moving the atoms mostly perpendicular to c, with 80% of its kinetic energy on Zr and 11% on N.", "A separate calculation of its harmonic spectrum, by frozen waves, found no imaginary mode at its own wavevectors.", "The remaining notes are on the crystal's structure and ground state.", "At its size, the gap in r²SCAN is typically 20 to 40% too narrow, by our tests, and can be under half the real one."]}, "run_times": {"this_property": ["Drawing of randomly displaced supercells: 1 s on 4 vCPUs (Intel Xeon).", "r²SCAN single point, 58 runs: from 8 s (40 atoms, 18 k-points) to 22 s (50 atoms, 24 k-points) on 16 vCPUs (AMD EPYC), summing to 11 min.", "r²SCAN single point, 14 runs (30 atoms): from 20 s (18 k-points) to 30 s (20 k-points) on 4 vCPUs (AMD EPYC), summing to 5.6 min.", "r²SCAN DFPT permittivity and Born charges with their ground state (10 atoms, 192 k-points, further k-points of its own for the field's response): 10 s on 16 vCPUs (AMD EPYC).", "phono3py and FourPhonon, phonon Boltzmann transport with three-phonon scattering and randomly sampled four-phonon processes, after a fit of force constants to given forces (10 atoms, 1,125 three-phonon q-points): 4.0 min on 16 vCPUs (AMD EPYC).", "Together these used 4.4 vCPU-hours."]}}